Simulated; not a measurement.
{"formula": "C3S2Cl4", "space_group": "P2_1/c", "property": "electric field gradients and quadrupole couplings", "method": {"name": "r²SCAN+rVV10", "program": "dft", "known_error": "In our tests on 74 crystals, 83 quadrupole couplings of various elements lay typically 10% from the measured ones, and within 25% four times in five, though small ones can be far off."}, "notes": ["The gradients are for atoms at rest. Vzz is the tensor's principal value of largest size. A coupling is the size of eQVzz/h, for the isotope's tabulated quadrupole moment Q (Stone, IAEA, INDC(NDS)-0833, 2021). A site's number counts its element's sites in the structure's order."], "caution": "Some of these results are doubtful; see the notes after them.", "structure": {"cell": {"a": 6.805, "b": 14.69, "c": 9.426, "beta": 123.91}, "sites": [["C", "4e", 0.0088, 0.1761, 0.2729], ["C", "4e", 0.051, 0.084, 0.3125], ["C", "4e", 0.1647, 0.693, 0.3979], ["S", "4e", 0.1073, 0.5073, 0.3478], ["S", "4e", 0.2921, 0.6021, 0.532], ["Cl", "4e", 0.1596, 0.2395, 0.9191], ["Cl", "4e", 0.2527, 0.0412, 0.5078], ["Cl", "4e", 0.2596, 0.7031, 0.9861], ["Cl", "4e", 0.4117, 0.0795, 0.1783]], "relaxed_in": "r²SCAN+rVV10", "starting_structure": "a calculated one from the Materials Cloud three-dimensional crystals database, as copied in the data set Massive Atomic Diversity"}, "values": {"sites": {"C1": {"Vzz_1e21_V_per_m2": 1.96, "asymmetry": 0.73}, "C2": {"Vzz_1e21_V_per_m2": -2.13, "asymmetry": 0.1}, "C3": {"Vzz_1e21_V_per_m2": -2.13, "asymmetry": 0.27}, "S1": {"Vzz_1e21_V_per_m2": 19.4, "asymmetry": 0.82, "isotope": "33S", "quadrupole_coupling_size_MHz": 32.6, "highest_NQR_line_MHz": 18.0}, "S2": {"Vzz_1e21_V_per_m2": 19.2, "asymmetry": 0.83, "isotope": "33S", "quadrupole_coupling_size_MHz": 32.2, "highest_NQR_line_MHz": 17.9}, "Cl1": {"Vzz_1e21_V_per_m2": 38.8, "asymmetry": 0.11, "Vzz_axis": "towards a neighbouring C", "isotope": "35Cl", "quadrupole_coupling_size_MHz": 76.6, "highest_NQR_line_MHz": 38.4}, "Cl2": {"Vzz_1e21_V_per_m2": 37.8, "asymmetry": 0.18, "Vzz_axis": "towards a neighbouring C", "isotope": "35Cl", "quadrupole_coupling_size_MHz": 74.7, "highest_NQR_line_MHz": 37.5}, "Cl3": {"Vzz_1e21_V_per_m2": 37.7, "asymmetry": 0.19, "Vzz_axis": "towards a neighbouring C", "isotope": "35Cl", "quadrupole_coupling_size_MHz": 74.5, "highest_NQR_line_MHz": 37.5}, "Cl4": {"Vzz_1e21_V_per_m2": -3.72, "asymmetry": 0.89, "Vzz_axis": "at 89° to its shortest bond (to S)", "isotope": "35Cl", "quadrupole_coupling_size_MHz": 7.34, "highest_NQR_line_MHz": 4.13}}}, "ground_state": {"method": "r²SCAN+rVV10", "program": "dft", "energy_above_hull_meV_per_atom": 134, "magnetic_order": "none"}, "notes_on_the_results": {"notes": ["By Löwdin's projections, Cl1's p orbital along the axis of Vzz holds 1.21 electrons, and the two across it 1.92 each on average; Cl2's p orbital along the axis of Vzz holds 1.20 electrons, and the two across it 1.89 each on average; Cl3's p orbital along the axis of Vzz holds 1.21 electrons, and the two across it 1.90 each on average. These counts move charge from anions to cations, so they compare only between sites with like neighbours, and to about 0.03 electron. In our tests such counts followed large changes of a gradient, but not always those of about 10%.", "Where the asymmetry is near 1, Vzz's sign and axis say little.", "The remaining notes are on the crystal's structure and ground state.", "In our tests on crystals of molecules, so narrow a gap in r²SCAN+rVV10 was typically 25 to 40% narrower than HSE06's, which may itself be too narrow."]}, "run_times": {"this_property": ["r²SCAN+rVV10 single point with electric field gradients (36 atoms, 60 k-points): 12 s on 16 vCPUs (AMD EPYC).", "r²SCAN+rVV10 single point (36 atoms, 60 k-points): 36 s on 16 vCPUs (AMD EPYC).", "Together these used 13 vCPU-minutes."]}}